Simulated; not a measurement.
{"material": "amorphous SiO₂/largely crystalline HfO₂ with an oxide layer of 50% Ag and 50% Sn", "family": "dipole layers between amorphous silica and largely crystalline hafnia", "design": {"dopant": "Ag", "codopant": "Sn", "share": 50}, "added_cations_1e14_per_cm2": {"Ag": 3.63, "Sn": 3.63}, "method": "Learned potentials made this structure. NEP89 quenched the two films, and PET-MAD relaxed them, and then, with every mass set to 25 u, melted the middle of the stack at 5000 K, held it at 3200 K for 4.5 ps, cooled it to 1400 K in 9 ps and then to 100 K, and relaxed it. r²SCAN at 500 eV (PAW, Γ point, dipole correction) then relaxed it for up to 12 steps, towards 0.12 eV/Å. Atoms tagged 0 stayed where the potentials put them, and those tagged 2 moved as one body. The undoped stacks' and crystalline oxides' values were calculated beforehand in the DFT code, with the same PAW files. A threshold shift is the vacuum step of a blank, which is the same stack with a layer of HfO₂, less this stack's.", "check_against_measurements": "This method missed its check: for six elements, differences between mean shifts were 0.32 V off, where 0.25 was allowed and predicting no change gives 0.44. That supports a large change's direction, and not its size. The other quantities are unchecked. No measured shift was compared for Ag. No measured shift was compared for Sn.", "limits": "There is no silicon channel, gate metal or fixed charge, and the layer was put at the interface by hand. The potentials have no explicit long-range electrostatics. PET-MAD's energies favour large dipoles more than r²SCAN's do, so it probably exaggerates differences between layers. The slab's free faces can set its gap. The melt's height is fixed by an assumed volume for each oxide, which the added thickness mostly repeats.", "note": "This is one small glass. Its step scatters from glass to glass by 0.6 to 1.2 V, depending on the layer, so only the mean of many is a prediction. A state's shares are as the DFT code divides it among the atoms, and another division would give other shares.", "zero_of_the_shifts": "The blank only adds HfO₂ to HfO₂, which should shift nothing, yet its vacuum step lies 0.26 ± 0.05 V from that of the stack with no layer, for an unknown cause. So the zero of these shifts is unsure by about that much, and those from the blank were mostly more negative than the measured ones.", "threshold_shift_of_all_cells_V": {"mean": -0.548, "standard_error": 0.089, "cells": 108, "mean_from_the_stack_with_no_layer": -0.274}, "r2SCAN": {"vacuum_step_hafnia_less_silica_eV": -0.348, "slab_gap_eV": 2.653, "highest_filled_state_shares": {"O": 0.42, "Si": 0.01, "Hf": 0.02, "Ag": 0.54, "Sn": 0.0}, "lowest_empty_state_shares": {"O": 0.56, "Si": 0.07, "Hf": 0.03, "Ag": 0.16, "Sn": 0.17}, "threshold_shift_V": -1.576, "largest_force_left_eV_per_angstrom": 0.344, "dopants": {"Ag": {"effective_coordination_number": 3.34, "oxygen_bond_angstrom": 2.346, "share_of_its_oxygens_on_Si": 0.54, "share_of_its_oxygens_on_Hf": 0.38}, "Sn": {"effective_coordination_number": 4.97, "oxygen_bond_angstrom": 2.017, "share_of_its_oxygens_on_Si": 0.58, "share_of_its_oxygens_on_Hf": 0.47}}, "Si_O_Si_bridges": 41, "oxygens_on_one_Si": 14, "O_O_bonds": 0}, "structure_from_the_learned_potentials": {"cell_angstrom": [10.5, 10.5, 29.0], "elements": "O O O O O Si O Si O O O O Si O Si O Si O Si O O O O Si O Si Si Si O Si O O O Si O Si Si O Si Si O O Si O O Si O Si O O O O O O O Si Si O O O O Si O O O O O O Si O O Si O O O O Hf O Hf Hf Hf Hf O O O O O O O Hf O O O O O O Hf O Hf Hf O O O O O O Hf O O O O Hf O Hf O O O Hf O Hf O O O O Hf O O O O O Hf Hf Hf O O Hf Hf O O Hf O Hf Hf Hf Ag O Ag Sn O O Sn O O Ag O Sn O Ag O Sn O O", "tags": "111010001010100110011111111010010001111111010010001100111010000001000010112111222221212221211121221211112122112121212222221122122212111112112112111111111111111111", "positions_angstrom": [[3.959, 2.244, 9.873], [2.763, 7.474, 9.706], [4.023, 6.363, 11.834], [7.817, 4.798, 8.023], [7.234, 4.207, 11.481], [1.522, 1.25, 6.272], [5.402, 3.393, 7.766], [4.64, 0.647, 6.403], [3.242, 0.869, 11.957], [2.52, 8.545, 5.452], [3.885, 4.935, 9.737], [1.077, 5.396, 6.753], [5.239, 1.326, 9.42], [9.558, 6.74, 7.984], [8.636, 4.002, 6.867], [9.515, 1.344, 9.761], [1.242, 7.84, 14.367], [3.071, 0.876, 6.158], [10.462, 2.067, 8.626], [0.568, 6.433, 14.922], [0.107, 0.336, 14.895], [6.55, 2.214, 9.759], [1.37, 8.547, 15.864], [6.742, 2.679, 11.306], [7.827, 1.625, 11.872], [9.942, 10.07, 13.645], [4.094, 7.536, 12.95], [1.106, 8.886, 6.17], [5.268, 2.619, 12.059], [4.436, 5.568, 5.771], [0.708, 10.421, 5.709], [0.983, 2.963, 9.513], [4.964, 9.688, 5.77], [10.241, 6.297, 6.565], [1.336, 2.779, 5.667], [3.808, 10.134, 11.088], [3.07, 6.127, 10.533], [5.275, 0.062, 10.48], [3.702, 2.36, 11.502], [9.412, 1.535, 11.42], [1.566, 5.758, 11.015], [9.478, 4.898, 10.088], [2.011, 4.146, 6.299], [10.013, 2.937, 11.993], [1.316, 8.785, 7.796], [4.153, 4.334, 8.251], [9.154, 5.778, 12.571], [5.995, 3.208, 6.242], [0.04, 7.7, 5.787], [4.352, 5.691, 7.392], [6.056, 7.648, 16.929], [10.098, 0.303, 12.175], [7.597, 3.036, 6.136], [9.241, 5.176, 5.897], [2.848, 9.974, 9.77], [8.371, 5.338, 11.273], [0.681, 3.65, 16.298], [9.753, 3.099, 7.608], [10.038, 3.854, 15.172], [5.626, 4.54, 5.377], [3.855, 8.33, 7.691], [4.02, 8.399, 6.061], [4.667, 7.1, 5.325], [5.421, 1.825, 5.638], [1.115, 1.322, 7.817], [4.125, 8.922, 12.074], [2.792, 3.655, 7.652], [5.012, 0.698, 7.988], [2.661, 8.774, 8.713], [3.067, 4.83, 5.257], [2.66, 3.433, 12.003], [8.626, 5.834, 8.953], [8.378, 9.847, 13.897], [6.165, 0.012, 17.383], [2.1, 2.102, 23.742], [5.667, 3.05, 19.793], [3.661, 6.501, 19.402], [4.899, 8.143, 19.288], [7.349, 8.5, 23.315], [2.098, 5.913, 22.219], [0.349, 8.501, 23.317], [0.349, 3.249, 23.317], [7.349, 7.026, 21.927], [9.327, 0.373, 20.078], [0.348, 9.751, 21.732], [2.194, 3.961, 15.855], [0.35, 1.778, 21.927], [5.6, 7.355, 23.741], [0.35, 4.501, 21.734], [3.644, 2.808, 19.784], [9.097, 9.794, 23.688], [2.892, 6.69, 17.574], [1.272, 3.111, 19.456], [3.694, 2.198, 17.908], [9.098, 2.102, 23.74], [7.305, 4.733, 14.809], [3.85, 8.499, 23.318], [7.348, 1.777, 21.926], [6.732, 7.25, 18.689], [5.598, 5.913, 22.219], [5.507, 0.376, 20.033], [2.508, 0.891, 20.129], [5.711, 5.907, 20.079], [4.723, 5.452, 15.574], [2.098, 7.353, 23.743], [8.954, 5.771, 20.16], [5.598, 0.664, 22.216], [9.099, 7.353, 23.742], [2.156, 8.543, 19.803], [1.93, 5.822, 20.157], [3.847, 4.499, 21.736], [0.241, 9.048, 19.62], [7.348, 9.75, 21.731], [0.184, 4.822, 19.611], [3.847, 9.749, 21.734], [3.201, 10.125, 17.623], [2.096, 9.794, 23.691], [2.098, 0.664, 22.217], [0.349, 7.028, 21.928], [9.099, 0.665, 22.216], [5.599, 2.104, 23.742], [5.598, 4.545, 23.693], [3.073, 0.685, 15.277], [8.374, 1.46, 17.939], [7.349, 3.249, 23.317], [3.849, 1.777, 21.928], [7.762, 6.483, 10.192], [3.848, 7.026, 21.931], [7.346, 4.5, 21.734], [2.096, 4.544, 23.694], [7.327, 0.124, 19.071], [9.099, 5.914, 22.218], [7.246, 4.262, 19.651], [9.143, 3.354, 19.496], [0.463, 10.318, 18.102], [1.081, 6.808, 17.018], [3.722, 9.83, 19.524], [9.098, 4.543, 23.69], [7.214, 5.369, 18.021], [3.954, 4.071, 16.719], [5.599, 9.795, 23.69], [10.225, 1.766, 18.82], [4.525, 0.916, 16.609], [3.849, 3.249, 23.318], [5.194, 4.042, 13.812], [2.719, 7.549, 13.804], [7.436, 10.053, 15.749], [0.92, 3.958, 11.126], [5.206, 2.695, 15.928], [0.3, 8.669, 13.39], [6.39, 6.525, 15.366], [0.368, 4.867, 17.444], [8.319, 7.149, 15.273], [6.636, 9.45, 12.684], [0.594, 2.144, 16.93], [9.155, 5.521, 14.547], [5.479, 7.498, 13.772], [7.584, 2.941, 16.409], [3.805, 4.585, 18.689], [1.493, 0.125, 16.326], [0.04, 7.387, 18.542], [8.014, 8.768, 18.978]]}, "structure_after_r2SCAN": {"cell_angstrom": [10.5, 10.5, 29.0], "elements": "O O O O O Si O Si O O O O Si O Si O Si O Si O O O O Si O Si Si Si O Si O O O Si O Si Si O Si Si O O Si O O Si O Si O O O O O O O Si Si O O O O Si O O O O O O Si O O Si O O O O Hf O Hf Hf Hf Hf O O O O O O O Hf O O O O O O Hf O Hf Hf O O O O O O Hf O O O O Hf O Hf O O O Hf O Hf O O O O Hf O O O O O Hf Hf Hf O O Hf Hf O O Hf O Hf Hf Hf Ag O Ag Sn O O Sn O O Ag O Sn O Ag O Sn O O", "tags": "111010001010100110011111111010010001111111010010001100111010000001000010112111222221212221211121221211112122112121212222221122122212111112112112111111111111111111", "positions_angstrom": [[3.884, 2.188, 9.898], [2.756, 7.45, 9.688], [3.906, 6.335, 11.888], [7.817, 4.798, 8.023], [7.093, 4.282, 11.438], [1.522, 1.25, 6.272], [5.402, 3.393, 7.766], [4.64, 0.647, 6.403], [3.24, 0.812, 11.998], [2.52, 8.545, 5.452], [3.885, 4.927, 9.743], [1.077, 5.396, 6.753], [5.184, 1.303, 9.442], [9.558, 6.74, 7.984], [8.636, 4.002, 6.867], [9.444, 1.399, 9.722], [1.096, 7.861, 14.231], [3.071, 0.876, 6.158], [10.462, 2.067, 8.626], [0.372, 6.436, 14.624], [-0.375, 0.369, 14.734], [6.457, 2.236, 9.78], [0.893, 8.616, 15.698], [6.628, 2.742, 11.319], [7.728, 1.722, 11.888], [9.7, 9.95, 13.486], [4.043, 7.5, 13.035], [1.106, 8.886, 6.17], [5.179, 2.66, 12.086], [4.436, 5.568, 5.771], [0.708, 10.421, 5.709], [0.965, 2.985, 9.505], [4.964, 9.688, 5.77], [10.241, 6.297, 6.565], [1.336, 2.779, 5.667], [3.796, 10.081, 11.121], [3.032, 6.109, 10.532], [5.246, 0.023, 10.477], [3.647, 2.311, 11.532], [9.281, 1.561, 11.378], [1.516, 5.712, 10.948], [9.398, 4.942, 10.148], [2.011, 4.146, 6.299], [9.958, 2.917, 11.978], [1.316, 8.785, 7.796], [4.153, 4.334, 8.251], [8.857, 6.015, 12.531], [5.995, 3.208, 6.242], [0.04, 7.7, 5.787], [4.352, 5.691, 7.392], [5.93, 8.002, 16.789], [9.824, 0.234, 12.052], [7.597, 3.036, 6.136], [9.241, 5.176, 5.897], [2.83, 9.943, 9.8], [8.194, 5.437, 11.232], [0.28, 3.691, 16.1], [9.753, 3.099, 7.608], [9.744, 3.796, 14.865], [5.626, 4.54, 5.377], [3.855, 8.33, 7.691], [4.02, 8.399, 6.061], [4.667, 7.1, 5.325], [5.421, 1.825, 5.638], [1.115, 1.322, 7.817], [4.15, 8.858, 12.085], [2.792, 3.655, 7.652], [5.012, 0.698, 7.988], [2.661, 8.774, 8.713], [3.067, 4.83, 5.257], [2.592, 3.378, 12.03], [8.626, 5.834, 8.953], [8.215, 9.397, 13.764], [5.664, 0.154, 17.141], [1.398, 2.299, 23.521], [5.072, 3.229, 19.564], [2.946, 6.619, 19.104], [4.244, 8.285, 19.004], [6.648, 8.696, 23.094], [1.396, 6.11, 21.998], [-0.352, 8.698, 23.096], [-0.352, 3.446, 23.096], [6.648, 7.223, 21.706], [8.661, 0.624, 19.881], [-0.353, 9.948, 21.512], [1.784, 3.999, 15.643], [-0.352, 1.975, 21.706], [4.899, 7.552, 23.52], [-0.352, 4.698, 21.513], [3.021, 2.933, 19.571], [8.396, 9.99, 23.467], [2.056, 6.823, 17.386], [0.615, 3.328, 19.264], [3.227, 2.296, 17.713], [8.397, 2.299, 23.52], [7.034, 4.832, 14.668], [3.148, 8.696, 23.097], [6.647, 1.974, 21.706], [6.149, 7.513, 18.665], [4.897, 6.11, 21.998], [4.813, 0.57, 19.8], [1.821, 1.081, 19.882], [5.068, 6.069, 19.862], [4.466, 5.573, 15.745], [1.397, 7.55, 23.522], [8.2, 5.98, 19.921], [4.897, 0.861, 21.995], [8.398, 7.55, 23.521], [1.443, 8.734, 19.617], [1.262, 5.995, 19.954], [3.146, 4.696, 21.515], [-0.499, 9.167, 19.434], [6.647, 9.947, 21.51], [-0.485, 5.038, 19.367], [3.146, 9.946, 21.513], [2.61, 10.275, 17.438], [1.395, 9.991, 23.47], [1.397, 0.861, 21.996], [-0.352, 7.224, 21.707], [8.398, 0.862, 21.995], [4.897, 2.3, 23.521], [4.897, 4.742, 23.472], [2.545, 0.711, 15.071], [7.828, 1.607, 17.69], [6.647, 3.446, 23.096], [3.148, 1.974, 21.707], [7.663, 6.527, 10.083], [3.147, 7.223, 21.71], [6.645, 4.697, 21.513], [1.394, 4.741, 23.473], [6.704, 0.371, 18.864], [8.398, 6.111, 21.997], [6.609, 4.464, 19.425], [8.5, 3.561, 19.213], [-0.202, 10.399, 17.905], [0.225, 6.953, 16.77], [3.033, 9.961, 19.348], [8.397, 4.74, 23.469], [6.512, 5.604, 17.749], [3.495, 4.108, 16.556], [4.898, 9.992, 23.469], [9.648, 1.935, 18.63], [3.997, 0.999, 16.373], [3.148, 3.446, 23.097], [4.784, 4.421, 13.677], [2.643, 7.62, 13.84], [7.059, 9.878, 15.564], [0.889, 3.916, 11.155], [4.676, 2.738, 15.632], [0.282, 8.732, 13.168], [6.271, 6.419, 15.702], [-0.181, 4.917, 17.17], [8.416, 6.88, 15.751], [6.544, 9.256, 12.506], [0.172, 2.209, 16.783], [8.93, 5.52, 14.43], [5.396, 7.344, 13.868], [7.129, 2.942, 16.087], [3.134, 4.698, 18.486], [0.969, 0.199, 16.178], [-0.641, 7.425, 18.45], [7.458, 9.009, 18.944]]}, "run_times": ["melt and quench of 2 cells with the learned potential PET-MAD, 64 runs (162 atoms): 2,588 to 4,811 s each on 4 vCPUs (AMD EPYC, Intel Xeon).", "r²SCAN relaxation, 127 runs (162 atoms): 123 to 1,212 s each on 16 vCPUs (AMD EPYC, Intel Xeon).", "HSE06 single point, 3 runs (162 atoms): 427 to 565 s each on 16 vCPUs (AMD EPYC)."]}